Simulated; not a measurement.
{"formula": "AgGaS2", "space_group": "I-42d", "property": "the optical frequencies, with the atoms that move in each", "method": {"name": "lattice dynamics at Γ, starting from the crystal as relaxed in r²SCAN+rVV10", "program": "our DFT code", "run_in": "r²SCAN+rVV10", "as_run": ["Our DFT code calculated the vibrations at Γ from displacements in r²SCAN+rVV10, for the relaxed crystal."], "in_general": "The harmonic frequencies at the zone centre of the primitive cell are calculated in the ground state's own method and magnetic order, for a metal or an insulator. They leave out the longitudinal shift, anharmonicity and the rest of the zone, so they can't show that a crystal is stable. Against 15 or more crystals' measurements, r²SCAN's and HSE06's highest frequency was typically 2 or 3% off, more if soft. Our DFT code gives the force constants, or VASP the forces on displaced atoms, from which our own scripts take them. The scripts impose the crystal's symmetry and the acoustic sum rule, and find the modes."}, "notes": ["Our DFT code calculated the vibrations at Γ from displacements in r²SCAN+rVV10, for the relaxed crystal."], "structure": {"cell": {"a": 5.736, "c": 10.312}, "sites": [["Ag", "4a", 0, 0, 0], ["Ga", "4b", 0, 0, 0.5], ["S", "8d", 0.2883, 0.25, 0.125]], "relaxed_in": "r²SCAN+rVV10", "starting_structure": "a measured one from the Crystallography Open Database"}, "values": {"lowest_optical_vibration_at_Γ_in_cm⁻¹": 30, "highest_vibration_at_Γ_without_the_longitudinal_shift_in_cm⁻¹": 367}, "notes_on_the_results": {"notes": ["Optical vibrations at Γ in cm⁻¹, each with the element that has the largest share of its kinetic energy: 30 (×2, 80% Ag), 57 (92% Ag), 64 (48% Ag), 98 (×2, 46% Ga), 159 (×2, 61% Ga), 190 (75% Ga), 209 (81% S), 225 (×2, 84% S), 248 (100% S), 295 (100% S), 321 (×2, 60% S), 333 (80% S), 362 (100% S), 363 (81% S), 367 (×2, 82% S). In a polar crystal these are the transverse frequencies.", "Each element's frequency in cm⁻¹, if one of its atoms moved in every primitive cell, all in step, with the other atoms held, as a root mean square over sites and directions: Ag 88, Ga 205 and S 283. The root mean square of all the frequencies at Γ, with the three acoustic ones as zero, is 229 cm⁻¹."]}, "run_times": {"this_calculation": ["Our DFT code, r²SCAN+rVV10 finite-difference Γ-point phonons with their ground state (8 atoms, 5×5×5 k-mesh): 4.2 min on 16 vCPUs (Intel Xeon)."]}}